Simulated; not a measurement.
{"formula": "K2PbUCl8", "space_group": "P2/m", "property": "relaxed structure and formation energy", "method": {"name": "r²SCAN+U (U = 1 eV on uranium)", "program": "dft", "known_error": "On oxides and halides of Ce and uranium in our tests, it missed measured formation enthalpies by 0.04 eV per atom on average."}, "notes": ["A learned potential took the relaxation's first steps, and DFT finished it. No distortion of lower symmetry was looked for, except any that an order of spins or orbitals brings, so the crystal may be unstable against one.", "The values with spin–orbit coupling rest on a further run, with no atom moved and the spins started along c. All the others leave it out. Without spin–orbit coupling, the formation energy of a compound of Pb or Bi is probably too low.", "The hull is built from a list of measured and predicted phases of these elements, in the same method. Most of those were relaxed by a learned potential and then loosely by DFT, which in a few left the potential's cell as it was.", "The energies of the metals with a U, and of O₂, F₂ and Cl₂, each have a shift that is fitted to measured formation enthalpies.", "A label such as Cl1 counts that element's sites, in the structure's order.", "The formation energy is relative to bcc K, fcc Pb, uranium's fitted energy and Cl₂'s fitted energy.", "Our list of phases has no other structure of this formula, so none was compared.", "The moments on uranium are the spins alone, without the orbital moment, which opposes the spin and is usually as large or larger. The real moments on uranium, and their order, may be quite different, or they may vanish.", "Uranium has no stable isotope, so this crystal is radioactive.", "The formation energy isn't corrected for spin–orbit coupling.", "In our tests on UO₂, CeO₂ and CeF₃, the gap in r²SCAN+U was about 1 to 3 eV too narrow (against the measured gaps in Chen and Kaltsoyannis, J. Phys. Chem. C 126, 11426, 2022; Lukens et al., Chemical Science, 2023; and Itoh et al., Journal of Luminescence, 2009).", "r²SCAN+U can choose the wrong magnetic order, or give one to a crystal that really has none."], "caution": "Some of these results are doubtful; see the notes after them.", "structure": {"cell": {"a": 6.51, "b": 8.806, "c": 7.233, "beta": 91.72}, "sites": [["K", "2i", 0, 0.2481, 0], ["Pb", "1g", 0.5, 0, 0.5], ["U", "1h", 0.5, 0.5, 0.5], ["Cl", "2m", 0.2422, 0, 0.1899], ["Cl", "2n", 0.2669, 0.5, 0.1958], ["Cl", "4o", 0.2761, 0.2782, 0.6373]], "relaxed_in": "r²SCAN+U (U = 1 eV on uranium)", "before_relaxation": {"source": "a calculated one from the Alexandria database", "space_group": "P2/m", "cell": {"a": 6.865, "b": 8.9, "c": 7.118, "beta": 92.52}, "sites": [["K", "2i", 0, 0.2459, 0], ["Pb", "1g", 0.5, 0, 0.5], ["U", "1h", 0.5, 0.5, 0.5], ["Cl", "2m", 0.2403, 0, 0.1891], ["Cl", "2n", 0.2661, 0.5, 0.201], ["Cl", "4o", 0.2946, 0.2789, 0.6456]]}}, "values": {"formation_energy_eV_per_atom": -1.942, "energy_above_hull_meV_per_atom": 62, "band_gap_eV": 1.54, "gap_is_direct": false, "least_direct_gap_eV": 1.56, "density_g_per_cm3": 3.23, "volume_Å3_per_atom": 34.54, "magnetic_order": "ferromagnetic", "kind_of_order_is_decided_in_this_method": false, "net_moment_μB_per_formula_unit": 2.0, "band_gap_with_spin_orbit_eV": 1.52, "dimensions_of_bonding": 3, "is_polar": false, "nearest_neighbours_Å": {"U–Cl": 2.64, "Pb–Cl": 2.76, "K–Cl": 3.0}, "neighbours": {"K": "6 Cl (2 at 3.00, 2 at 3.13 and 2 at 3.24 Å) [KCl₆ octahedron, angles 84 to 98°]", "Pb": "6 Cl (2 at 2.76 and 4 at 3.03 Å) [PbCl₆ octahedron, angles 72 to 108°]", "U": "6 Cl (2 at 2.64 and 4 at 2.65 Å) [UCl₆ octahedron, angles 85 to 95°]", "Cl1": "1 Pb at 2.76 Å and 2 K at 3.00 Å", "Cl2": "1 U at 2.64 Å and 2 K at 3.13 Å", "Cl3": "1 U at 2.65 Å, 1 Pb at 3.03 Å and 1 K at 3.24 Å"}, "lowest_mixture_of_other_formulas": [{"formula": "K2UCl6", "space_group": "P2_1/c", "share_of_atoms": 0.75, "formation_energy_eV_per_atom": -2.212, "structure_is_from": "Alexandria"}, {"formula": "PbCl2", "space_group": "Pnma", "share_of_atoms": 0.25, "formation_energy_eV_per_atom": -1.383, "structure_is_from": "the Materials Project"}], "energy_above_that_mixture_meV_per_atom": 62}, "notes_on_the_results": {"notes": ["The lowest orders that were compared lie within 1 meV per magnetic atom of each other, so in this method the crystal would order only below about 10 K, if at all, unless other pairs of spins couple more strongly.", "Through its 6 Cl, Pb shares edges with 2 U. Through its 6 Cl, U shares edges with 2 Pb. That count leaves out K.", "The magnetic order is undecided, since the lowest states are too close to rank with confidence.", "Occupations of the f shells' natural orbitals, out of 1 for each spin, with U = 1 eV on uranium: U, majority 1.00, 0.99, 0.13, 0.12, 0.10, 0.06, 0.00 and minority 0.10, 0.09, 0.08, 0.04, 0.03 × 2, 0.00. These 5f orbitals are found without spin–orbit coupling, which would mix them, so the real states are combinations of them.", "The electrons with a U may settle in several states, and this is the lowest that a search found in this cell.", "The band gap is indirect, from the zone-boundary point k = (0.5, 0.5, 0) to Γ. Both edges of the gap belong to the majority spin. The least direct gap within one spin lies at the zone-boundary point k = (0.5, 0.5, 0). Here k is in the reciprocal axes of the conventional cell."]}, "run_times": {"relaxation_and_ground_state": ["The learned potential PET-OMat, first guess at the structure, which DFT may not use (12 atoms): 6 s on 4 vCPUs (AMD EPYC).", "r²SCAN+U single point, 13 runs: from 21 s (12 atoms, 16 k-points, light settings) to 2.6 min (12 atoms, 24 k-points, spin-polarised) on 4 vCPUs (Intel Xeon), summing to 12 min.", "r²SCAN+U single point, 3 runs (spin-polarised): from 42 s (24 atoms, 48 k-points) to 85 s (12 atoms, 96 k-points) on 16 vCPUs, summing to 3.3 min.", "r²SCAN+U search for the lowest filling of the orbitals, 2 runs (12 atoms, 8 k-points, spin-polarised, light settings): 42 to 86 s each on 4 vCPUs (Intel Xeon).", "r²SCAN+U relaxation (12 atoms, 24 k-points, spin-polarised, 19 steps): 5.2 min on 16 vCPUs (Intel Xeon).", "r²SCAN+U single point with band energies, 2 runs (12 atoms, 96 k-points, spin-polarised): 20 s (bands at 69 k-points) and 55 s (bands at 36 k-points) on 16 vCPUs.", "r²SCAN+U single point with band energies (12 atoms, 16 k-points, bands at 14 k-points, spin-polarised): 36 s on 4 vCPUs (Intel Xeon).", "r²SCAN+U+SOC single point with band energies (12 atoms, 16 k-points, bands at 14 k-points): 2.9 min on 16 vCPUs (Intel Xeon).", "Together these used 4.4 vCPU-hours."]}}